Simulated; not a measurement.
{"title": "On bare anatase TiO₂(101), GaCl₃ converts the oxide: one Ti atom leaves with Cl ligands, and the rest of the reagent stays", "sort": "conversion", "process": "A model of a step in thermal atomic layer etching. Materials and reagents are varied systematically, so this pair needn't be a known or workable etch.", "surface": "bare anatase TiO₂(101). The reacting atom is one of the top Ti atoms, chosen for its low coordination. It starts with 5 O as neighbours.", "notation": "Each energy is that of its equation's right side less the left, so it's negative where energy is released. What isn't in square brackets is a gas.", "series": [{"series": "On oxides, GaCl₃ converts the oxide: a metal atom leaves with Cl ligands, and the rest of the reagent stays", "what_changes": "the surface", "here": "bare anatase TiO₂(101)"}, {"series": "On bare anatase TiO₂(101), a reagent converts the oxide: one Ti atom leaves with Cl ligands, and the rest of the reagent stays", "what_changes": "the reagent", "here": "GaCl₃"}, {"series": "On bare anatase TiO₂(101), MCl₃ converts the oxide: one Ti atom leaves with Cl ligands, and the rest of the reagent stays", "what_changes": "the central atom M", "here": "Ga"}], "method": {"slab": "The slab was cut from the bulk crystal, with 4 corrugated layers, of which the lowest is held. Its back is bare and relaxed. For this record DFT relaxed all but the 48 held atoms of the slab's 192 (Ti₆₄O₁₂₈), in a periodic cell of 12.73 by 12.73 Å at 107° (1.55 nm²) that is 32.5 Å high.", "dft": "Plane-wave PAW DFT in our DFT code, with a cutoff of 570 eV (around which the plane waves fade out), the Γ point alone, Gaussian smearing of 0.02 eV and a dipole correction. Each gas is one molecule in a box, at the same cutoff. Structures were converged on r²SCAN+rVV10's own forces, to 0.03 eV/Å unless a doubt says otherwise, by our optimiser, in which a learned potential only chooses the next point. Each energy is then a single point with a search for lower electronic states, magnetic ones included. The values in HSE06-D3(BJ), rev-vdW-DF2, RPBE and ωB97M-V are such single points on r²SCAN+rVV10's structures, and not those methods' own minima or saddles. RPBE has no dispersion term, so can put a state that dispersion binds, as it does a large adsorbed molecule, far too high.", "search": "Each changed surface was searched with the potential PET-MAD-S 1.6, learned from r²SCAN without spin, with D3(BJ) added, in 480 relaxations from random starts, short hot dynamics, ligands placed anew and hops of anions. Only forms in which every ligand is whole and bonded to some metal atom or the new centre, and no other metal atom has moved by over 1.6 Å, were counted. Those counts include a deeper search, from new starts and with more moves of anions, for the surface with 2 Ga in place of its Ti atom, and 2 Cl adsorbed. Molecules' shapes and spins were searched with the learned potential OrbMol-v2. DFT relaxed the lowest one or few of each, and its own lowest is given. A lower form may exist."}, "known_errors": ["This sort of step hasn't been checked against measurements on surfaces.", "A search with twice the effort and another seed led DFT to a form of one of the changed surfaces over 0.1 eV lower in 11 of 46 repeated cases (by up to 1.33 eV). Those repeats were made without any deeper search. On halides, slabs with 1.5 to 2.1 times the atoms changed 12 cases' energies by 0.076 eV on average (2.1% of their mean size), and by at most 0.22. VASP, on the same structures and where it found the same total moments, changed 26 cases' energies by 0.035 eV on average (1.3% of their mean size), and by at most 0.18. A finer k-mesh changed 24 cases' energies by 0.007 eV on average (0.2% of their mean size), and by at most 0.08.", "With two or more ligands on the atom, one search alone can miss a far lower form. ", "Molecules and crystals passed our check of the changes between like cases, against measured or tabulated enthalpies, which include the vibrations that these energies lack. r²SCAN+rVV10's mean errors, with their shares of the enthalpies' mean size, were 0.17 eV (5%) for 19 sublimations of halides, 0.10 eV (9%) for 13 gaseous dimers and adducts, 0.31 eV (33%) for 9 gas reactions that each exchange two to four F for Cl (half of it from InF₃ alone) and 0.33 eV (35%) for 4 reactions that form gaseous acetylacetonates. In the first two groups its values mostly lie above the enthalpies. On r²SCAN+rVV10's structures the four shares were 4, 8, 50 and 52% in HSE06-D3(BJ); 11, 10, 39 and 46% in rev-vdW-DF2; 43, 42, 41 and 53% in RPBE; 4, 5, 35 and 24% in ωB97M-V.", "Energies are electronic ones, extrapolated to no smearing, with no zero-point, thermal or entropy terms and no spin–orbit coupling. They hold for this slab and coverage, and the slab's size wasn't varied for this case.", "These are differences between minima. No barrier was calculated, nor any decomposition of the ligands, and each gas is the one written molecule, though some would condense or form larger ones.", "A conversion counts from the free reagent and the bare surface, so it includes the binding of all that stays. The merely adsorbed reagent may lie far lower, so a negative value doesn't show that the oxide is etched."], "values": [{"quantity": "energy of the conversion", "definition": "[the starting surface] + 2 GaCl₃ → [the surface with 2 Ga in place of its Ti atom, and 2 Cl adsorbed] + TiCl₄", "eV": {"r²SCAN+rVV10": -1.35, "HSE06-D3(BJ)": -1.16, "rev-vdW-DF2": -0.83, "RPBE": 0.26, "ωB97M-V": -1.09}, "agreement": "The 4 methods with dispersion agree on the sign, and span 0.52 eV, or 39% of r²SCAN+rVV10's value. RPBE, without dispersion, has the opposite sign to r²SCAN+rVV10."}], "states": {"about": "All of these are r²SCAN+rVV10's, unless a key names another method. An atom's number is its place in the cell, and a bonded neighbour is any atom within about 1.3 times the sum of the covalent radii. A slab's gap and edges are those of the whole thin slab at its k-points, surface states and underside included, so they aren't the material's own. Where a molecule has no bound empty level, its LUMO is a state of its box. The dipole is the whole cell's, and is positive where its positive end is on top. Numbers differ from state to state. Positions are those of the reacting atom, its ligands and their bonded neighbours, or of the atoms around a vacancy, with the vacuum along +z.", "each": [{"state": "the starting surface", "formula": "Ti₆₄O₁₂₈", "bonded_neighbours_Å": {"Ti181": "O149 1.77, O189 1.82, O173 1.97, O175 1.97, O164 2.03"}, "bonds_that_tie_it_to_the_surface_Å": {"Ti181": [1.77, 1.82, 1.97, 1.97, 2.03]}, "bader_charges_e": {"Ti181": 2.29}, "gap_eV": {"r²SCAN+rVV10": 2.84, "HSE06-D3(BJ)": 3.98}, "band_edges_from_the_vacuum_eV": {"r²SCAN+rVV10": {"highest_filled": -7.83, "lowest_empty": -4.99}, "HSE06-D3(BJ)": {"highest_filled": -8.55, "lowest_empty": -4.58}}, "dipole_e_Å": 0.01, "positions_Å": "O149 4.03 8.75 16.42; O164 6.37 7.03 17.39; O173 4.08 6.37 18.14; O175 6.32 9.41 18.14; Ti181 4.79 8.19 17.92; O189 3.51 9.14 18.80"}, {"state": "GaCl₃", "formula": "GaCl₃", "bonded_neighbours_Å": {"Ga1": "Cl4 2.10, Cl3 2.10, Cl2 2.10"}, "bader_charges_e": {"Ga1": 1.61, "Cl4": -0.54}}, {"state": "the surface with 2 Ga in place of its Ti atom, and 2 Cl adsorbed", "formula": "Ga₂Ti₆₃O₁₂₈Cl₂", "other_starts_relaxed_by_dft_lie_higher_by_eV": [0.31, 0.37], "bonded_neighbours_Å": {"Ga192": "O149 1.87, O188 1.92, O164 1.93, O173 1.95, O175 1.98", "Ga193": "O188 1.86, O190 1.90, Cl195 2.13, Cl194 2.22"}, "bonds_that_tie_it_to_the_surface_Å": {"Ga192": [1.87, 1.92, 1.93, 1.95, 1.98], "Ga193": [1.86, 1.9]}, "ligands'_bonds_to_metal_atoms_Å": ["Cl: Cl194–Ti183 2.68, Cl194–Ga193 2.22", "Cl: Cl195–Ga193 2.13"], "bader_charges_e": {"Ga192": 2.02, "Ga193": 1.82, "Cl194": -0.61, "Cl195": -0.59, "sum over the ligands": -1.21}, "gap_eV": {"r²SCAN+rVV10": 2.83, "HSE06-D3(BJ)": 3.89}, "band_edges_from_the_vacuum_eV": {"r²SCAN+rVV10": {"highest_filled": -8.23, "lowest_empty": -5.4}, "HSE06-D3(BJ)": {"highest_filled": -8.89, "lowest_empty": -5.0}}, "dipole_e_Å": -0.35, "positions_Å": "O149 3.89 8.75 16.40; O164 6.33 7.06 17.41; O173 4.05 6.39 18.16; O175 6.33 9.45 18.07; Ti183 1.74 12.75 18.05; O188 3.64 9.39 18.80; O190 5.52 11.95 18.79; Ga192 4.82 8.16 17.90; Ga193 4.41 10.77 19.79; Cl194 2.73 12.06 20.45; Cl195 5.61 9.98 21.37"}, {"state": "TiCl₄", "formula": "TiCl₄", "bonded_neighbours_Å": {"Ti1": "Cl3 2.17, Cl4 2.17, Cl5 2.17, Cl2 2.17"}, "bader_charges_e": {"Ti1": 2.03, "Cl2": -0.51, "Cl3": -0.51, "Cl4": -0.51, "Cl5": -0.51}, "homo_lumo_gap_eV": {"r²SCAN+rVV10": 4.08, "HSE06-D3(BJ)": 5.12}, "positions_Å": "Ti1 8.07 8.01 7.99; Cl2 9.58 6.68 7.18; Cl3 6.42 6.84 8.79; Cl4 8.94 9.21 9.58; Cl5 7.33 9.32 6.42"}]}, "run_times": ["r²SCAN+rVV10 relaxation in our DFT code, with the learned potential PET-MAD choosing the steps, 4 runs (192 to 195 atoms): 103 to 149 s each on 16 vCPUs (AMD EPYC, Intel Xeon).", "r²SCAN+rVV10 single point in our DFT code, with a search for lower electronic states, 4 runs (192 to 195 atoms): 196 to 296 s each on 16 vCPUs (AMD EPYC).", "search for low forms with the learned potential PET-MAD and D3(BJ), 4 runs (195 atoms): 3,779 to 7,698 s each on 16 vCPUs (AMD EPYC, Intel Xeon).", "search for low forms with the learned potential PET-MAD and D3(BJ) (192 atoms): 4,160 s on 32 vCPUs (AMD EPYC).", "rev-vdW-DF2 single point in our DFT code, with a search for lower electronic states, 2 runs (192 to 195 atoms): 100 to 201 s each on 16 vCPUs (AMD EPYC).", "RPBE single point in our DFT code, with a search for lower electronic states, 2 runs (192 to 195 atoms): 88 to 111 s each on 16 vCPUs (AMD EPYC, Intel Xeon).", "HSE06-D3(BJ) single point in our DFT code, with a search for lower electronic states (192 atoms): 30 s on one H200.", "ωB97M-V single point in our DFT code, with a search for lower electronic states (192 atoms): 55 s on one H200.", "search for a molecule's low forms with the learned potential OrbMol-v2, 2 runs (4 to 5 atoms): 16 to 20 s each on 8 vCPUs (AMD EPYC).", "r²SCAN+rVV10 relaxation of a molecule in our DFT code, with the learned potential OrbMol-v2 choosing the steps, 2 runs (4 to 5 atoms): 15 to 19 s each on 16 vCPUs (AMD EPYC).", "r²SCAN+rVV10 single point of a molecule in our DFT code, with a search for lower electronic states, 2 runs (4 to 5 atoms): 33 to 44 s each on 8 vCPUs (AMD EPYC).", "rev-vdW-DF2 single point of a molecule in our DFT code, with a search for lower electronic states, 2 runs (4 to 5 atoms): 19 to 27 s each on 8 vCPUs (AMD EPYC).", "RPBE single point of a molecule in our DFT code, with a search for lower electronic states, 2 runs (4 to 5 atoms): 11 to 12 s each on 8 vCPUs (AMD EPYC).", "HSE06-D3(BJ) single point of a molecule in our DFT code, with a search for lower electronic states (4 atoms): 27 s on 8 vCPUs (AMD EPYC).", "ωB97M-V single point of a molecule in our DFT code, with a search for lower electronic states (4 atoms): 56 s on 8 vCPUs (AMD EPYC).", "HSE06-D3(BJ) single point in our DFT code, with a search for lower electronic states (195 atoms): 35 s on one H100.", "ωB97M-V single point in our DFT code, with a search for lower electronic states (195 atoms): 73 s on one H100.", "HSE06-D3(BJ) single point of a molecule in our DFT code, with a search for lower electronic states (5 atoms): 10 s on one H100.", "ωB97M-V single point of a molecule in our DFT code, with a search for lower electronic states (5 atoms): 16 s on one H200."]}